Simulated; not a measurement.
{"formula": "Rb3SeF7", "space_group": "P4/mbm", "property": "band gap under pressure", "method": {"name": "r²SCAN, from cells of slightly less and more volume with the shape and atoms relaxed, at 0 K", "program": "dft", "known_error": "In our tests of r²SCAN on nine mostly stiff crystals without moments, the gap's dE/d ln V was on average 1.0 eV from the measured one and its dE/dP 7 meV per GPa, though a soft crystal's error per GPa can be many times that."}, "notes": ["The remaining notes are on the crystal's structure and ground state.", "The gap of a halide in r²SCAN is typically 25 to 35% too narrow, by our tests."], "caution": "Some of these results are doubtful; see the notes after them.", "structure": {"cell": {"a": 8.152, "c": 6.015}, "sites": [["Rb", "2a", 0, 0, 0], ["Rb", "4h", 0.1884, 0.6884, 0.5], ["Se", "2d", 0, 0.5, 0], ["F", "2b", 0, 0, 0.5], ["F", "4g", 0.1684, 0.6684, 0], ["F", "8k", 0.3843, 0.8843, 0.2345]], "relaxed_in": "r²SCAN", "starting_structure": "a calculated one from the Alexandria database"}, "values": {"gap_slope_with_pressure_meV_per_GPa": 0.2, "gap_slope_with_log_volume_eV": -0.01, "least_direct_gap_slope_with_log_volume_eV": 0.04, "hydrostatic_bulk_modulus_GPa": 27.8}, "ground_state": {"method": "r²SCAN", "program": "dft", "energy_above_hull_meV_per_atom": 14, "band_gap_eV": 4.73, "magnetic_order": "none"}, "notes_on_the_results": {"notes": ["With 2% less and more volume (steps of 0.02 in ln V), and the shape and atoms relaxed, the pressure changes by +0.59 and −0.52 GPa, which is a bulk modulus of 27.8 GPa. Each 1% of volume changes a by 0.39% and c by 0.21%.", "The r²SCAN gap changes by +1 meV when squeezed and by 0 meV when stretched, so dE/d ln V is −0.01 eV and dE/dP is 0.2 meV per GPa.", "The least direct gap changes by 0 meV when squeezed and by +1 meV when stretched, so its dE/d ln V is 0.04 eV and its dE/dP is −1.3 meV per GPa.", "A slope of under 1 eV in the volume is within the method's error, so even its sign is unsure."]}, "run_times": {"this_property": ["r²SCAN relaxation in a fixed cell, 5 runs (22 atoms, 96 k-points): from 8 s (1 step) to 24 s (4 steps) on 16 vCPUs (Intel Xeon), summing to 77 s.", "r²SCAN single point with band energies, 3 runs (22 atoms, 24 k-points, bands at 22 k-points): 26 to 28 s each on 4 vCPUs (Intel Xeon), summing to 81 s.", "Together these used 26 vCPU-minutes."]}}